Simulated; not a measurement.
{"formula": "HgMnBr3", "space_group": "C2/m", "property": "effective masses", "method": {"name": "r²SCAN+U+rVV10 without spin–orbit coupling or phonons, as the bare bands' conductivity masses, averaged over each edge's carriers at 300 K", "program": "The DFT code and BoltzTraP2 26.3.1"}, "notes": ["A carrier's mass is the harmonic mean over directions.", "The distance to the next band is the least at one k-point, among the states within 0.1 eV of the edge.", "The masses are averaged over magnetic domains.", "The moments are held in their order, which a real crystal may have lost at 300 K. Another order, even of nearly the same energy, can halve or double a heavy mass.", "These masses can depend strongly on the U, and with the same U two codes differed by a quarter in one of our tests. Real carriers in such a crystal may hop as small polarons, which are left out.", "The remaining notes are on the crystal's structure and ground state.", "In our tests on five chlorides and bromides, the gap in r²SCAN with a U was up to 1.5 eV too narrow.", "r²SCAN+U+rVV10 can choose the wrong magnetic order, or give one to a crystal that really has none."], "caution": "Some of these results are doubtful; see the notes after them.", "values": {"electron_mass_mₑ": 1.4, "electron_masses_by_direction_mₑ": {"at 14° from a": 0.64, "along b": 2.0, "at 14° from the normal to the ab plane": 8.0}, "electron_density_of_states_mass_mₑ": 2.0, "effective_density_of_conduction_states_at_300_K_per_cm3": 7.3e+19, "distance_to_the_next_conduction_band_of_its_spin_eV": 0.28, "hole_mass_mₑ": 3.3, "hole_masses_by_direction_mₑ": {"at 7° from [10−1]": 1.5, "at 13° from [101]": 6.8, "along b": 12}, "hole_density_of_states_mass_mₑ": 6.0, "effective_density_of_valence_states_at_300_K_per_cm3": 3.7e+20, "distance_to_the_next_valence_band_of_its_spin_eV": 0.03}, "structure": {"cell": {"a": 12.132, "b": 5.484, "c": 8.393, "beta": 96.06}, "sites": [["Hg", "4i", 0.0953, 0, 0.445], ["Mn", "4i", 0.3581, 0, 0.0645], ["Br", "4i", 0.151, 0, 0.931], ["Br", "4i", 0.2955, 0, 0.3658], ["Br", "4i", 0.4406, 0, 0.7856]], "relaxed_in": "r²SCAN+U+rVV10 (U = 1.7 eV on Mn)", "starting_structure": "a calculated one from the Alexandria database"}, "ground_state": {"method": "r²SCAN+U+rVV10", "program": "dft", "energy_above_hull_meV_per_atom": 25, "magnetic_order": "antiferromagnetic"}, "notes_on_the_results": {"notes": ["The magnetic cell is twice as large as the crystal's primitive cell. That folds the bands, so the next band can be the same one, brought from another wavevector."], "on_the_method": {"known_error": "We have no test on magnets or on bands as narrow as its holes', whose masses depend strongly on the functional and the U, and whose real carriers often hop as small polarons."}}, "run_times": {"this_property": ["r²SCAN+U+rVV10 single point with band energies, 6 runs (20 atoms, 96 k-points, spin-polarised): from 48 s (bands at 1 k-point) to 3.6 min (bands at 320 k-points) on 16 vCPUs (Intel Xeon), summing to 12 min.", "BoltzTraP2, band interpolation and Boltzmann transport (20 atoms, 12 bands, 566 irreducible k-points): 9 s on 4 vCPUs (Intel Xeon).", "Together these used 3.1 vCPU-hours."]}}